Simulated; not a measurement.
{"material": "amorphous Tm₀.₆Ta₀.₄O₁.₉ on GaN", "family": "amorphous insulators on GaN and silicon carbide", "design": {"channel": "GaN", "host": "Tm", "guest": "Ta", "share": 0.4, "nitrogen": 0}, "what": "one periodic stack of amorphous Tm₀.₆Ta₀.₄O₁.₉ and GaN(0001), with two interfaces", "formula": "Ga120Ta14Tm22H18N120O77", "method": "Quenched from the melt with the learned potential PET-MAD, and partly relaxed in r²SCAN (our DFT code) with the channel's inner planes held. The barriers use this stack's line-up, HSE06 edges for the channel, and dielectric-dependent PBE0 edges for the vibrating glass. The channel is two mirrored halves, whose backs are capped with hydrogen and face each other across a gap.", "check_against_measurements": {"summary": "Barriers for holes were compared with 18 photoemission values from three groups, mostly of simple oxides on GaN. A change of insulator within one group's values was 0.63 eV off, against 1.03 eV for predicting no change, but among the metal oxides alone it was hardly better than predicting no change. Barriers for electrons failed the same check (1.6 eV off, no better than no change), and oxynitrides, the interface's own dipole and the other properties are unchecked.", "properties": {"barrier for holes": {"bar": "missed, with an error in a change of 0.63 eV, where 0.5 was allowed and predicting no change gives 1.03", "least_change_taken_as_resolved": "0.65 eV"}}, "failed": {"barrier for electrons": "an error in a change of 1.63 eV, against a bar of 0.50 and 1.60 for predicting no change"}}, "known_limit": "Against 12 measured cases on GaN and SiC, ten of this method's conduction edges were within about 0.8 eV, as often high as low. MgO's was about 3 eV too low, and that of an oxide of Al and Ti 1.5 eV too high. So a change in the barrier for electrons between insulators was no better than predicting none. Where our DFT code holds a lanthanide's 4f shell in the core, it uses pslibrary's PAW files with an added f projector. That projector was set by agreement with VASP, so a repeat in VASP isn't wholly independent.", "caveats": ["The learned potential treated Tm as Lu. DFT has Tm with its 4f shell in the core, so the edges leave out any 4f levels.", "By our own rule, a cell is partly crystallised if its cations' strongest Bragg peak is over half a perfect crystal's. Glassy ones have 0.15 to 0.4 of it, and some lie between.", "The hybrid's gaps of these glasses can miss those of real films by about 2 eV either way. Silica's is 9.9 eV against a measured 8.9 (Afanas'ev and Stesmans, 2000), and MgO's barriers on GaN are 2.3 eV for holes and 0.1 for electrons, against a measured 1.2 and 2.8 (Supardan and colleagues, 2019)."], "quench_ps": 13.8, "partly_crystallised": false, "strongest_bragg_peak_of_the_cations": 0.22, "barriers_ev": {"electrons": 2.102, "holes": 0.605}, "r2scan_gap_at_one_k_point_ev": 1.967, "largest_force_left_ev_angstrom": 0.054, "structure_from_learned_potential": {"lattice_angstrom": [[9.567, 5.524, 0.0], [-9.567, 5.524, 0.0], [0.0, 0.0, 45.448]], "sites_fractional": [["Ga", 0.9958, 0.5007, 0.6181], ["Ga", 0.1655, 0.8366, 0.6137], ["Ga", 0.9997, 0.0025, 0.6166], ["Ga", 0.1667, 0.3369, 0.6165], ["Ga", 0.3332, 0.6674, 0.6162], ["Ga", 0.3371, 0.1709, 0.6168], ["Ga", 0.4986, 0.4985, 0.6175], ["Ga", 0.6669, 0.8344, 0.6171], ["Ga", 0.5019, 0.0009, 0.6172], ["Ga", 0.6659, 0.3342, 0.6171], ["Ga", 0.8292, 0.6689, 0.6203], ["Ga", 0.8342, 0.1697, 0.6202], ["N", 0.164, 0.6663, 0.6033], ["N", 0.3358, 0.0034, 0.6026], ["N", 0.1688, 0.1705, 0.6035], ["N", 0.3356, 0.5028, 0.603], ["N", 0.5001, 0.8335, 0.6032], ["N", 0.501, 0.3358, 0.6025], ["N", 0.6647, 0.6662, 0.6037], ["N", 0.8319, 0.0019, 0.6034], ["N", 0.667, 0.1678, 0.6041], ["N", 0.8324, 0.5037, 0.6046], ["N", 0.9956, 0.832, 0.6034], ["N", 0.9984, 0.3363, 0.6037], ["Ga", 0.1659, 0.6656, 0.56], ["Ga", 0.3346, 0.0013, 0.5597], ["Ga", 0.1671, 0.1672, 0.5603], ["Ga", 0.3341, 0.5002, 0.56], ["Ga", 0.5004, 0.8334, 0.5601], ["Ga", 0.5003, 0.3339, 0.5599], ["Ga", 0.6667, 0.6665, 0.5607], ["Ga", 0.8329, 0.0007, 0.5606], ["Ga", 0.6674, 0.1669, 0.5608], ["Ga", 0.8335, 0.5011, 0.5609], ["Ga", 0.998, 0.8325, 0.5602], ["Ga", 0.9991, 0.3333, 0.5606], ["N", 0.0, 0.5, 0.5461], ["N", 0.1667, 0.8333, 0.5461], ["N", 0.0, 0.0, 0.5461], ["N", 0.1667, 0.3333, 0.5461], ["N", 0.3333, 0.6667, 0.5461], ["N", 0.3333, 0.1667, 0.5461], ["N", 0.5, 0.5, 0.5461], ["N", 0.6667, 0.8333, 0.5461], ["N", 0.5, 0.0, 0.5461], ["N", 0.6667, 0.3333, 0.5461], ["N", 0.8333, 0.6667, 0.5461], ["N", 0.8333, 0.1667, 0.5461], ["Ga", 0.0, 0.5, 0.5031], ["Ga", 0.1667, 0.8333, 0.5031], ["Ga", 0.0, 0.0, 0.5031], ["Ga", 0.1667, 0.3333, 0.5031], ["Ga", 0.3333, 0.6667, 0.5031], ["Ga", 0.3333, 0.1667, 0.5031], ["Ga", 0.5, 0.5, 0.5031], ["Ga", 0.6667, 0.8333, 0.5031], ["Ga", 0.5, 0.0, 0.5031], ["Ga", 0.6667, 0.3333, 0.5031], ["Ga", 0.8333, 0.6667, 0.5031], ["Ga", 0.8333, 0.1667, 0.5031], ["N", 0.1667, 0.6667, 0.489], ["N", 0.3333, 1.0, 0.489], ["N", 0.1667, 0.1667, 0.489], ["N", 0.3333, 0.5, 0.489], ["N", 0.5, 0.8333, 0.489], ["N", 0.5, 0.3333, 0.489], ["N", 0.6667, 0.6667, 0.489], ["N", 0.8333, 1.0, 0.489], ["N", 0.6667, 0.1667, 0.489], ["N", 0.8333, 0.5, 0.489], ["N", 0.0, 0.8333, 0.489], ["N", 1.0, 0.3333, 0.489], ["Ga", 0.1667, 0.6667, 0.4459], ["Ga", 0.3333, 1.0, 0.4459], ["Ga", 0.1667, 0.1667, 0.4459], ["Ga", 0.3333, 0.5, 0.4459], ["Ga", 0.5, 0.8333, 0.4459], ["Ga", 0.5, 0.3333, 0.4459], ["Ga", 0.6667, 0.6667, 0.4459], ["Ga", 0.8333, 1.0, 0.4459], ["Ga", 0.6667, 0.1667, 0.4459], ["Ga", 0.8333, 0.5, 0.4459], ["Ga", 0.0, 0.8333, 0.4459], ["Ga", 1.0, 0.3333, 0.4459], ["N", 0.0, 0.5, 0.4318], ["N", 0.1667, 0.8333, 0.4318], ["N", 0.0, 0.0, 0.4318], ["N", 0.1667, 0.3333, 0.4318], ["N", 0.3333, 0.6667, 0.4318], ["N", 0.3333, 0.1667, 0.4318], ["N", 0.5, 0.5, 0.4318], ["N", 0.6667, 0.8333, 0.4318], ["N", 0.5, 0.0, 0.4318], ["N", 0.6667, 0.3333, 0.4318], ["N", 0.8333, 0.6667, 0.4318], ["N", 0.8333, 0.1667, 0.4318], ["Ga", 0.0, 0.5, 0.3888], ["Ga", 0.1667, 0.8333, 0.3888], ["Ga", 0.0, 0.0, 0.3888], ["Ga", 0.1667, 0.3333, 0.3888], ["Ga", 0.3333, 0.6667, 0.3888], ["Ga", 0.3333, 0.1667, 0.3888], ["Ga", 0.5, 0.5, 0.3888], ["Ga", 0.6667, 0.8333, 0.3888], ["Ga", 0.5, 0.0, 0.3888], ["Ga", 0.6667, 0.3333, 0.3888], ["Ga", 0.8333, 0.6667, 0.3888], ["Ga", 0.8333, 0.1667, 0.3888], ["N", 0.1667, 0.6667, 0.3747], ["N", 0.3333, 1.0, 0.3747], ["N", 0.1667, 0.1667, 0.3747], ["N", 0.3333, 0.5, 0.3747], ["N", 0.5, 0.8333, 0.3747], ["N", 0.5, 0.3333, 0.3747], ["N", 0.6667, 0.6667, 0.3747], ["N", 0.8333, 1.0, 0.3747], ["N", 0.6667, 0.1667, 0.3747], ["N", 0.8333, 0.5, 0.3747], ["N", 0.0, 0.8333, 0.3747], ["N", 1.0, 0.3333, 0.3747], ["H", 0.3333, 1.0, 0.3522], ["H", 0.1667, 0.1667, 0.3522], ["H", 0.3333, 0.5, 0.3522], ["H", 0.5, 0.8333, 0.3522], ["H", 0.6667, 0.6667, 0.3522], ["H", 0.6667, 0.1667, 0.3522], ["H", 0.8333, 0.5, 0.3522], ["H", 0.0, 0.8333, 0.3522], ["H", 1.0, 0.3333, 0.3522], ["Ga", 0.9992, 0.5049, 0.9994], ["Ga", 0.1635, 0.8334, 0.0018], ["Ga", 0.994, 0.9953, 0.0003], ["Ga", 0.1653, 0.3343, 0.0074], ["Ga", 0.3285, 0.6699, 0.9994], ["Ga", 0.3296, 0.1666, 0.9999], ["Ga", 0.4962, 0.4979, 0.9992], ["Ga", 0.6652, 0.8375, 0.0013], ["Ga", 0.4988, 0.0038, 0.9998], ["Ga", 0.6558, 0.3327, 0.0006], ["Ga", 0.8299, 0.6666, 0.0001], ["Ga", 0.831, 0.1651, 0.0003], ["N", 0.1638, 0.6669, 0.0152], ["N", 0.3321, 0.0018, 0.0142], ["N", 0.1611, 0.1644, 0.0142], ["N", 0.3316, 0.5034, 0.0141], ["N", 0.4968, 0.8353, 0.0136], ["N", 0.4912, 0.3325, 0.0155], ["N", 0.6616, 0.6662, 0.0136], ["N", 0.8326, 0.0017, 0.0153], ["N", 0.6664, 0.1705, 0.0141], ["N", 0.8287, 0.4988, 0.0134], ["N", 0.9956, 0.8305, 0.0152], ["N", 0.9975, 0.3355, 0.0133], ["Ga", 0.1665, 0.6666, 0.0575], ["Ga", 0.3338, 0.0004, 0.0571], ["Ga", 0.1662, 0.1646, 0.0579], ["Ga", 0.3354, 0.5025, 0.0577], ["Ga", 0.4996, 0.8339, 0.0569], ["Ga", 0.499, 0.3333, 0.0576], ["Ga", 0.6663, 0.6665, 0.0569], ["Ga", 0.8336, 0.0003, 0.0576], ["Ga", 0.6665, 0.1673, 0.057], ["Ga", 0.8327, 0.5, 0.0567], ["Ga", 0.9993, 0.8325, 0.0576], ["Ga", 0.9979, 0.3338, 0.0577], ["N", 0.0, 0.5, 0.0712], ["N", 0.1667, 0.8333, 0.0712], ["N", 0.0, 0.0, 0.0712], ["N", 0.1667, 0.3333, 0.0712], ["N", 0.3333, 0.6667, 0.0712], ["N", 0.3333, 0.1667, 0.0712], ["N", 0.5, 0.5, 0.0712], ["N", 0.6667, 0.8333, 0.0712], ["N", 0.5, 0.0, 0.0712], ["N", 0.6667, 0.3333, 0.0712], ["N", 0.8333, 0.6667, 0.0712], ["N", 0.8333, 0.1667, 0.0712], ["Ga", 0.0, 0.5, 0.1143], ["Ga", 0.1667, 0.8333, 0.1143], ["Ga", 0.0, 0.0, 0.1143], ["Ga", 0.1667, 0.3333, 0.1143], ["Ga", 0.3333, 0.6667, 0.1143], ["Ga", 0.3333, 0.1667, 0.1143], ["Ga", 0.5, 0.5, 0.1143], ["Ga", 0.6667, 0.8333, 0.1143], ["Ga", 0.5, 0.0, 0.1143], ["Ga", 0.6667, 0.3333, 0.1143], ["Ga", 0.8333, 0.6667, 0.1143], ["Ga", 0.8333, 0.1667, 0.1143], ["N", 0.1667, 0.6667, 0.1284], ["N", 0.3333, 1.0, 0.1284], ["N", 0.1667, 0.1667, 0.1284], ["N", 0.3333, 0.5, 0.1284], ["N", 0.5, 0.8333, 0.1284], ["N", 0.5, 0.3333, 0.1284], ["N", 0.6667, 0.6667, 0.1284], ["N", 0.8333, 1.0, 0.1284], ["N", 0.6667, 0.1667, 0.1284], ["N", 0.8333, 0.5, 0.1284], ["N", 0.0, 0.8333, 0.1284], ["N", 1.0, 0.3333, 0.1284], ["Ga", 0.1667, 0.6667, 0.1714], ["Ga", 0.3333, 1.0, 0.1714], ["Ga", 0.1667, 0.1667, 0.1714], ["Ga", 0.3333, 0.5, 0.1714], ["Ga", 0.5, 0.8333, 0.1714], ["Ga", 0.5, 0.3333, 0.1714], ["Ga", 0.6667, 0.6667, 0.1714], ["Ga", 0.8333, 1.0, 0.1714], ["Ga", 0.6667, 0.1667, 0.1714], ["Ga", 0.8333, 0.5, 0.1714], ["Ga", 0.0, 0.8333, 0.1714], ["Ga", 1.0, 0.3333, 0.1714], ["N", 0.0, 0.5, 0.1855], ["N", 0.1667, 0.8333, 0.1855], ["N", 0.0, 0.0, 0.1855], ["N", 0.1667, 0.3333, 0.1855], ["N", 0.3333, 0.6667, 0.1855], ["N", 0.3333, 0.1667, 0.1855], ["N", 0.5, 0.5, 0.1855], ["N", 0.6667, 0.8333, 0.1855], ["N", 0.5, 0.0, 0.1855], ["N", 0.6667, 0.3333, 0.1855], ["N", 0.8333, 0.6667, 0.1855], ["N", 0.8333, 0.1667, 0.1855], ["Ga", 0.0, 0.5, 0.2286], ["Ga", 0.1667, 0.8333, 0.2286], ["Ga", 0.0, 0.0, 0.2286], ["Ga", 0.1667, 0.3333, 0.2286], ["Ga", 0.3333, 0.6667, 0.2286], ["Ga", 0.3333, 0.1667, 0.2286], ["Ga", 0.5, 0.5, 0.2286], ["Ga", 0.6667, 0.8333, 0.2286], ["Ga", 0.5, 0.0, 0.2286], ["Ga", 0.6667, 0.3333, 0.2286], ["Ga", 0.8333, 0.6667, 0.2286], ["Ga", 0.8333, 0.1667, 0.2286], ["N", 0.1667, 0.6667, 0.2427], ["N", 0.3333, 1.0, 0.2427], ["N", 0.1667, 0.1667, 0.2427], ["N", 0.3333, 0.5, 0.2427], ["N", 0.5, 0.8333, 0.2427], ["N", 0.5, 0.3333, 0.2427], ["N", 0.6667, 0.6667, 0.2427], ["N", 0.8333, 1.0, 0.2427], ["N", 0.6667, 0.1667, 0.2427], ["N", 0.8333, 0.5, 0.2427], ["N", 0.0, 0.8333, 0.2427], ["N", 1.0, 0.3333, 0.2427], ["H", 0.3333, 1.0, 0.2651], ["H", 0.1667, 0.1667, 0.2651], ["H", 0.3333, 0.5, 0.2651], ["H", 0.5, 0.8333, 0.2651], ["H", 0.6667, 0.6667, 0.2651], ["H", 0.6667, 0.1667, 0.2651], ["H", 0.8333, 0.5, 0.2651], ["H", 0.0, 0.8333, 0.2651], ["H", 1.0, 0.3333, 0.2651], ["O", 0.6403, 0.5022, 0.7049], ["Tm", 0.0477, 0.76, 0.8722], ["O", 0.71, 0.0402, 0.7175], ["Tm", 0.4038, 0.1112, 0.7469], ["O", 0.5021, 0.489, 0.6594], ["Ta", 0.1473, 0.5, 0.6793], ["O", 0.4002, 0.0414, 0.7982], ["O", 0.0862, 0.1833, 0.7719], ["O", 0.4209, 0.5944, 0.8755], ["O", 0.2682, 0.8788, 0.8526], ["O", 0.5692, 0.2156, 0.7101], ["O", 0.4881, 0.6607, 0.707], ["Tm", 0.9878, 0.076, 0.8685], ["O", 0.9206, 0.6691, 0.746], ["O", 0.1852, 0.8588, 0.655], ["O", 0.5273, 0.035, 0.9597], ["Tm", 0.9743, 0.3726, 0.854], ["Tm", 0.1666, 0.0294, 0.6851], ["O", 0.7325, 0.2646, 0.9186], ["O", 0.28, 0.6664, 0.8134], ["O", 0.759, 0.8003, 0.7132], ["O", 0.3743, 0.2685, 0.7725], ["O", 0.9853, 0.9623, 0.961], ["O", 0.8167, 0.9572, 0.7691], ["O", 0.1485, 0.0094, 0.8771], ["Tm", 0.8485, 0.0135, 0.6828], ["O", 0.2931, 0.472, 0.7611], ["O", 0.6456, 0.7083, 0.9131], ["Ta", 0.6708, 0.0208, 0.8589], ["O", 0.8048, 0.6638, 0.661], ["O", 0.3885, 0.1465, 0.9068], ["O", 0.8648, 0.2384, 0.7622], ["O", 0.6498, 0.3377, 0.6575], ["O", 0.1206, 0.3024, 0.8679], ["O", 0.5386, 0.7192, 0.7811], ["Ta", 0.9083, 0.1242, 0.7891], ["O", 0.613, 0.4349, 0.9084], ["O", 0.5145, 0.8416, 0.8457], ["O", 0.0073, 0.0064, 0.6565], ["Tm", 0.1743, 0.7789, 0.742], ["O", 0.7188, 0.0904, 0.8161], ["Ta", 0.8037, 0.8159, 0.938], ["Tm", 0.4111, 0.5891, 0.9241], ["O", 0.671, 0.426, 0.7935], ["O", 0.3407, 0.371, 0.9116], ["O", 0.3085, 0.6658, 0.9595], ["O", 0.2212, 0.8507, 0.9086], ["Tm", 0.1663, 0.9943, 0.9305], ["O", 0.8455, 0.1697, 0.8731], ["Tm", 0.5843, 0.8214, 0.7397], ["Tm", 0.1976, 0.2826, 0.7329], ["Tm", 0.6413, 0.7061, 0.8648], ["O", 0.824, 0.6714, 0.8621], ["O", 0.1067, 0.5799, 0.7672], ["Tm", 0.884, 0.4968, 0.7692], ["O", 0.1672, 0.966, 0.7618], ["O", 0.9246, 0.6309, 0.8092], ["O", 0.8428, 0.1681, 0.6595], ["Ta", 0.5138, 0.3217, 0.6837], ["O", 0.2393, 0.6164, 0.9078], ["O", 0.4104, 0.8612, 0.7531], ["O", 0.7691, 0.3744, 0.8441], ["O", 0.8302, 0.1499, 0.96], ["Ta", 0.192, 0.4979, 0.7912], ["O", 0.167, 0.8346, 0.9616], ["O", 0.9322, 0.9157, 0.9079], ["O", 0.0764, 0.5893, 0.8602], ["O", 0.3581, 0.1843, 0.6576], ["O", 0.3108, 0.6705, 0.6577], ["Tm", 0.3002, 0.6967, 0.8618], ["O", 0.8426, 0.4078, 0.7227], ["Ta", 0.6784, 0.0952, 0.9343], ["O", 0.9958, 0.509, 0.6614], ["O", 0.6899, 0.8628, 0.961], ["Ta", 0.4621, 0.3253, 0.9323], ["Ta", 0.3171, 0.8427, 0.6768], ["O", 0.3506, 0.1995, 0.8419], ["Tm", 0.3322, 0.3833, 0.8606], ["O", 0.4632, 0.4775, 0.9593], ["Ta", 0.1549, 0.6854, 0.934], ["Tm", 0.4807, 0.4951, 0.7879], ["Tm", 0.5979, 0.207, 0.8105], ["Ta", 0.3469, 0.0629, 0.8676], ["O", 0.1976, 0.6757, 0.7036], ["O", 0.6201, 0.9695, 0.9018], ["O", 0.7718, 0.9204, 0.8576], ["Tm", 0.9509, 0.8858, 0.7412], ["O", 0.3409, 0.2314, 0.7116], ["O", 0.6702, 0.8196, 0.6584], ["O", 0.1087, 0.3923, 0.7121], ["O", 0.6166, 0.1827, 0.763], ["O", 0.8131, 0.6682, 0.9584], ["O", 0.305, 0.4369, 0.8167], ["Ta", 0.6277, 0.6609, 0.6841], ["Tm", 0.4532, 0.8563, 0.7985], ["O", 0.0196, 0.3566, 0.8087], ["O", 0.0005, 0.0794, 0.8214], ["Tm", 0.8889, 0.6026, 0.6968], ["O", 0.6199, 0.3499, 0.9618], ["O", 0.0034, 0.529, 0.9593], ["Tm", 0.2165, 0.1134, 0.7982], ["O", 0.0444, 0.8252, 0.7059], ["O", 0.9829, 0.6382, 0.9125], ["O", 0.5383, 0.1024, 0.8575], ["O", 0.3142, 0.1675, 0.9597], ["O", 0.1809, 0.3819, 0.6559], ["Ta", 0.7647, 0.5321, 0.8307], ["O", 0.5846, 0.5379, 0.8329], ["Tm", 0.7974, 0.4736, 0.9316], ["O", 0.4824, 0.9631, 0.6577], ["O", 0.3209, 0.9561, 0.7085], ["O", 0.0335, 0.0754, 0.714], ["Ta", 0.7305, 0.2126, 0.73]]}, "structure_after_r2scan": {"lattice_angstrom": [[9.567, 5.524, 0.0], [-9.567, 5.524, 0.0], [0.0, 0.0, 45.448]], "sites_fractional": [["Ga", 0.9991, 0.4989, 0.6183], ["Ga", 0.1693, 0.8353, 0.6139], ["Ga", 0.0035, 0.0013, 0.6165], ["Ga", 0.1692, 0.3355, 0.6158], ["Ga", 0.3362, 0.6654, 0.616], ["Ga", 0.3409, 0.1703, 0.6167], ["Ga", 0.502, 0.4974, 0.6176], ["Ga", 0.6704, 0.8328, 0.617], ["Ga", 0.5045, 0.9994, 0.6169], ["Ga", 0.6689, 0.3328, 0.6167], ["Ga", 0.8328, 0.6673, 0.62], ["Ga", 0.8372, 0.1676, 0.6196], ["N", 0.1671, 0.6649, 0.6032], ["N", 0.3386, 0.0024, 0.6024], ["N", 0.1723, 0.1696, 0.6032], ["N", 0.3392, 0.5017, 0.6027], ["N", 0.5031, 0.8318, 0.603], ["N", 0.5044, 0.3355, 0.6023], ["N", 0.6679, 0.6648, 0.6035], ["N", 0.8353, 1.0, 0.6031], ["N", 0.6697, 0.1662, 0.6037], ["N", 0.836, 0.5023, 0.6043], ["N", 0.9995, 0.8308, 0.6033], ["N", 0.0009, 0.3352, 0.6032], ["Ga", 0.1661, 0.6654, 0.5601], ["Ga", 0.3348, 0.0012, 0.5598], ["Ga", 0.1675, 0.1671, 0.5603], ["Ga", 0.3348, 0.5003, 0.56], ["Ga", 0.5009, 0.8332, 0.5602], ["Ga", 0.5006, 0.334, 0.56], ["Ga", 0.6669, 0.6662, 0.5607], ["Ga", 0.8333, 0.0004, 0.5606], ["Ga", 0.6676, 0.1666, 0.5607], ["Ga", 0.834, 0.501, 0.561], ["Ga", 0.9986, 0.8324, 0.5603], ["Ga", 0.9993, 0.3333, 0.5606], ["N", 0.0, 0.5, 0.5461], ["N", 0.1667, 0.8333, 0.5461], ["N", 0.0, 0.0, 0.5461], ["N", 0.1667, 0.3333, 0.5461], ["N", 0.3333, 0.6667, 0.5461], ["N", 0.3333, 0.1667, 0.5461], ["N", 0.5, 0.5, 0.5461], ["N", 0.6667, 0.8333, 0.5461], ["N", 0.5, 0.0, 0.5461], ["N", 0.6667, 0.3333, 0.5461], ["N", 0.8333, 0.6667, 0.5461], ["N", 0.8333, 0.1667, 0.5461], ["Ga", 0.0, 0.5, 0.5031], ["Ga", 0.1667, 0.8333, 0.5031], ["Ga", 0.0, 0.0, 0.5031], ["Ga", 0.1667, 0.3333, 0.5031], ["Ga", 0.3333, 0.6667, 0.5031], ["Ga", 0.3333, 0.1667, 0.5031], ["Ga", 0.5, 0.5, 0.5031], ["Ga", 0.6667, 0.8333, 0.5031], ["Ga", 0.5, 0.0, 0.5031], ["Ga", 0.6667, 0.3333, 0.5031], ["Ga", 0.8333, 0.6667, 0.5031], ["Ga", 0.8333, 0.1667, 0.5031], ["N", 0.1667, 0.6667, 0.489], ["N", 0.3333, 1.0, 0.489], ["N", 0.1667, 0.1667, 0.489], ["N", 0.3333, 0.5, 0.489], ["N", 0.5, 0.8333, 0.489], ["N", 0.5, 0.3333, 0.489], ["N", 0.6667, 0.6667, 0.489], ["N", 0.8333, 1.0, 0.489], ["N", 0.6667, 0.1667, 0.489], ["N", 0.8333, 0.5, 0.489], ["N", 0.0, 0.8333, 0.489], ["N", 1.0, 0.3333, 0.489], ["Ga", 0.1667, 0.6667, 0.4459], ["Ga", 0.3333, 1.0, 0.4459], ["Ga", 0.1667, 0.1667, 0.4459], ["Ga", 0.3333, 0.5, 0.4459], ["Ga", 0.5, 0.8333, 0.4459], ["Ga", 0.5, 0.3333, 0.4459], ["Ga", 0.6667, 0.6667, 0.4459], ["Ga", 0.8333, 1.0, 0.4459], ["Ga", 0.6667, 0.1667, 0.4459], ["Ga", 0.8333, 0.5, 0.4459], ["Ga", 0.0, 0.8333, 0.4459], ["Ga", 1.0, 0.3333, 0.4459], ["N", 0.0, 0.5, 0.4318], ["N", 0.1667, 0.8333, 0.4318], ["N", 0.0, 0.0, 0.4318], ["N", 0.1667, 0.3333, 0.4318], ["N", 0.3333, 0.6667, 0.4318], ["N", 0.3333, 0.1667, 0.4318], ["N", 0.5, 0.5, 0.4318], ["N", 0.6667, 0.8333, 0.4318], ["N", 0.5, 0.0, 0.4318], ["N", 0.6667, 0.3333, 0.4318], ["N", 0.8333, 0.6667, 0.4318], ["N", 0.8333, 0.1667, 0.4318], ["Ga", 0.0, 0.5, 0.3888], ["Ga", 0.1667, 0.8333, 0.3888], ["Ga", 0.0, 0.0, 0.3888], ["Ga", 0.1667, 0.3333, 0.3888], ["Ga", 0.3333, 0.6667, 0.3888], ["Ga", 0.3333, 0.1667, 0.3888], ["Ga", 0.5, 0.5, 0.3888], ["Ga", 0.6667, 0.8333, 0.3888], ["Ga", 0.5, 0.0, 0.3888], ["Ga", 0.6667, 0.3333, 0.3888], ["Ga", 0.8333, 0.6667, 0.3888], ["Ga", 0.8333, 0.1667, 0.3888], ["N", 0.1667, 0.6667, 0.3747], ["N", 0.3333, 1.0, 0.3747], ["N", 0.1667, 0.1667, 0.3747], ["N", 0.3333, 0.5, 0.3747], ["N", 0.5, 0.8333, 0.3747], ["N", 0.5, 0.3333, 0.3747], ["N", 0.6667, 0.6667, 0.3747], ["N", 0.8333, 1.0, 0.3747], ["N", 0.6667, 0.1667, 0.3747], ["N", 0.8333, 0.5, 0.3747], ["N", 0.0, 0.8333, 0.3747], ["N", 1.0, 0.3333, 0.3747], ["H", 0.3333, 1.0, 0.3522], ["H", 0.1667, 0.1667, 0.3522], ["H", 0.3333, 0.5, 0.3522], ["H", 0.5, 0.8333, 0.3522], ["H", 0.6667, 0.6667, 0.3522], ["H", 0.6667, 0.1667, 0.3522], ["H", 0.8333, 0.5, 0.3522], ["H", 0.0, 0.8333, 0.3522], ["H", 1.0, 0.3333, 0.3522], ["Ga", 0.9997, 0.5037, 0.9994], ["Ga", 0.1639, 0.8323, 0.0012], ["Ga", 0.9943, 0.9952, 0.9997], ["Ga", 0.1659, 0.3339, 0.0069], ["Ga", 0.3289, 0.6688, 0.9992], ["Ga", 0.3303, 0.166, 0.9997], ["Ga", 0.4969, 0.4969, 0.999], ["Ga", 0.6665, 0.8373, 0.0003], ["Ga", 0.4994, 0.0029, 0.9993], ["Ga", 0.6566, 0.3316, 0.0006], ["Ga", 0.8307, 0.6655, 0.9998], ["Ga", 0.8323, 0.1646, 0.0001], ["N", 0.1643, 0.6663, 0.0151], ["N", 0.3327, 0.0009, 0.014], ["N", 0.1616, 0.164, 0.014], ["N", 0.3326, 0.5027, 0.0141], ["N", 0.4981, 0.8345, 0.0133], ["N", 0.492, 0.3318, 0.0154], ["N", 0.663, 0.6662, 0.0132], ["N", 0.8331, 0.0008, 0.0151], ["N", 0.667, 0.1692, 0.014], ["N", 0.8293, 0.4983, 0.0134], ["N", 0.9962, 0.8303, 0.0148], ["N", 0.9982, 0.3349, 0.0136], ["Ga", 0.1666, 0.6667, 0.0573], ["Ga", 0.3338, 0.0002, 0.0569], ["Ga", 0.1661, 0.1645, 0.0576], ["Ga", 0.3354, 0.5024, 0.0575], ["Ga", 0.4999, 0.8339, 0.0566], ["Ga", 0.4989, 0.3332, 0.0574], ["Ga", 0.6664, 0.6667, 0.0565], ["Ga", 0.8335, 0.9999, 0.0573], ["Ga", 0.6664, 0.167, 0.0568], ["Ga", 0.8327, 0.5001, 0.0566], ["Ga", 0.9993, 0.8324, 0.0572], ["Ga", 0.998, 0.3337, 0.0575], ["N", 0.0, 0.5, 0.0712], ["N", 0.1667, 0.8333, 0.0712], ["N", 0.0, 0.0, 0.0712], ["N", 0.1667, 0.3333, 0.0712], ["N", 0.3333, 0.6667, 0.0712], ["N", 0.3333, 0.1667, 0.0712], ["N", 0.5, 0.5, 0.0712], ["N", 0.6667, 0.8333, 0.0712], ["N", 0.5, 0.0, 0.0712], ["N", 0.6667, 0.3333, 0.0712], ["N", 0.8333, 0.6667, 0.0712], ["N", 0.8333, 0.1667, 0.0712], ["Ga", 0.0, 0.5, 0.1143], ["Ga", 0.1667, 0.8333, 0.1143], ["Ga", 0.0, 0.0, 0.1143], ["Ga", 0.1667, 0.3333, 0.1143], ["Ga", 0.3333, 0.6667, 0.1143], ["Ga", 0.3333, 0.1667, 0.1143], ["Ga", 0.5, 0.5, 0.1143], ["Ga", 0.6667, 0.8333, 0.1143], ["Ga", 0.5, 0.0, 0.1143], ["Ga", 0.6667, 0.3333, 0.1143], ["Ga", 0.8333, 0.6667, 0.1143], ["Ga", 0.8333, 0.1667, 0.1143], ["N", 0.1667, 0.6667, 0.1284], ["N", 0.3333, 1.0, 0.1284], ["N", 0.1667, 0.1667, 0.1284], ["N", 0.3333, 0.5, 0.1284], ["N", 0.5, 0.8333, 0.1284], ["N", 0.5, 0.3333, 0.1284], ["N", 0.6667, 0.6667, 0.1284], ["N", 0.8333, 1.0, 0.1284], ["N", 0.6667, 0.1667, 0.1284], ["N", 0.8333, 0.5, 0.1284], ["N", 0.0, 0.8333, 0.1284], ["N", 1.0, 0.3333, 0.1284], ["Ga", 0.1667, 0.6667, 0.1714], ["Ga", 0.3333, 1.0, 0.1714], ["Ga", 0.1667, 0.1667, 0.1714], ["Ga", 0.3333, 0.5, 0.1714], ["Ga", 0.5, 0.8333, 0.1714], ["Ga", 0.5, 0.3333, 0.1714], ["Ga", 0.6667, 0.6667, 0.1714], ["Ga", 0.8333, 1.0, 0.1714], ["Ga", 0.6667, 0.1667, 0.1714], ["Ga", 0.8333, 0.5, 0.1714], ["Ga", 0.0, 0.8333, 0.1714], ["Ga", 1.0, 0.3333, 0.1714], ["N", 0.0, 0.5, 0.1855], ["N", 0.1667, 0.8333, 0.1855], ["N", 0.0, 0.0, 0.1855], ["N", 0.1667, 0.3333, 0.1855], ["N", 0.3333, 0.6667, 0.1855], ["N", 0.3333, 0.1667, 0.1855], ["N", 0.5, 0.5, 0.1855], ["N", 0.6667, 0.8333, 0.1855], ["N", 0.5, 0.0, 0.1855], ["N", 0.6667, 0.3333, 0.1855], ["N", 0.8333, 0.6667, 0.1855], ["N", 0.8333, 0.1667, 0.1855], ["Ga", 0.0, 0.5, 0.2286], ["Ga", 0.1667, 0.8333, 0.2286], ["Ga", 0.0, 0.0, 0.2286], ["Ga", 0.1667, 0.3333, 0.2286], ["Ga", 0.3333, 0.6667, 0.2286], ["Ga", 0.3333, 0.1667, 0.2286], ["Ga", 0.5, 0.5, 0.2286], ["Ga", 0.6667, 0.8333, 0.2286], ["Ga", 0.5, 0.0, 0.2286], ["Ga", 0.6667, 0.3333, 0.2286], ["Ga", 0.8333, 0.6667, 0.2286], ["Ga", 0.8333, 0.1667, 0.2286], ["N", 0.1667, 0.6667, 0.2427], ["N", 0.3333, 1.0, 0.2427], ["N", 0.1667, 0.1667, 0.2427], ["N", 0.3333, 0.5, 0.2427], ["N", 0.5, 0.8333, 0.2427], ["N", 0.5, 0.3333, 0.2427], ["N", 0.6667, 0.6667, 0.2427], ["N", 0.8333, 1.0, 0.2427], ["N", 0.6667, 0.1667, 0.2427], ["N", 0.8333, 0.5, 0.2427], ["N", 0.0, 0.8333, 0.2427], ["N", 1.0, 0.3333, 0.2427], ["H", 0.3333, 1.0, 0.2651], ["H", 0.1667, 0.1667, 0.2651], ["H", 0.3333, 0.5, 0.2651], ["H", 0.5, 0.8333, 0.2651], ["H", 0.6667, 0.6667, 0.2651], ["H", 0.6667, 0.1667, 0.2651], ["H", 0.8333, 0.5, 0.2651], ["H", 0.0, 0.8333, 0.2651], ["H", 1.0, 0.3333, 0.2651], ["O", 0.6505, 0.5001, 0.7041], ["Tm", 0.0504, 0.7565, 0.8722], ["O", 0.7191, 0.0392, 0.7169], ["Tm", 0.417, 0.107, 0.7468], ["O", 0.5102, 0.4882, 0.6591], ["Ta", 0.1535, 0.4963, 0.6795], ["O", 0.4099, 0.0387, 0.7969], ["O", 0.0898, 0.1667, 0.7713], ["O", 0.425, 0.5902, 0.8759], ["O", 0.2755, 0.8787, 0.8525], ["O", 0.5814, 0.2128, 0.7095], ["O", 0.4987, 0.6641, 0.7061], ["Tm", 0.9968, 0.074, 0.8679], ["O", 0.9331, 0.6682, 0.7459], ["O", 0.196, 0.8562, 0.6549], ["O", 0.5264, 0.0265, 0.9593], ["Tm", 0.9823, 0.3718, 0.854], ["Tm", 0.1782, 0.0272, 0.6852], ["O", 0.7309, 0.2537, 0.9181], ["O", 0.2928, 0.6644, 0.8135], ["O", 0.7712, 0.7981, 0.7126], ["O", 0.3773, 0.2636, 0.7713], ["O", 0.9864, 0.9626, 0.9603], ["O", 0.8198, 0.9502, 0.7689], ["O", 0.1594, 0.0132, 0.8763], ["Tm", 0.8595, 0.0118, 0.683], ["O", 0.2974, 0.4675, 0.7616], ["O", 0.6503, 0.7059, 0.9132], ["Ta", 0.6804, 0.0194, 0.8586], ["O", 0.8131, 0.6609, 0.6604], ["O", 0.3942, 0.1419, 0.9074], ["O", 0.8778, 0.2281, 0.7612], ["O", 0.6563, 0.3339, 0.6567], ["O", 0.1286, 0.2997, 0.8664], ["O", 0.5462, 0.7142, 0.7806], ["Ta", 0.9158, 0.1166, 0.7891], ["O", 0.6145, 0.4278, 0.9081], ["O", 0.5253, 0.836, 0.8461], ["O", 0.0179, 0.0049, 0.656], ["Tm", 0.1849, 0.7754, 0.7425], ["O", 0.7222, 0.0841, 0.8156], ["Ta", 0.809, 0.8114, 0.9378], ["Tm", 0.4145, 0.586, 0.9244], ["O", 0.6722, 0.4265, 0.7938], ["O", 0.3431, 0.3664, 0.9117], ["O", 0.3078, 0.6604, 0.9594], ["O", 0.2177, 0.8417, 0.9084], ["Tm", 0.1696, 0.9898, 0.9302], ["O", 0.8537, 0.1678, 0.8729], ["Tm", 0.5985, 0.8218, 0.7397], ["Tm", 0.2095, 0.2764, 0.7339], ["Tm", 0.6454, 0.7061, 0.8649], ["O", 0.827, 0.6679, 0.8622], ["O", 0.1129, 0.5774, 0.7681], ["Tm", 0.8904, 0.497, 0.7698], ["O", 0.1791, 0.9626, 0.761], ["O", 0.9239, 0.6335, 0.8087], ["O", 0.8494, 0.162, 0.6586], ["Ta", 0.5237, 0.3181, 0.6838], ["O", 0.2414, 0.6122, 0.9075], ["O", 0.4242, 0.8623, 0.7529], ["O", 0.7774, 0.3723, 0.8427], ["O", 0.8374, 0.152, 0.96], ["Ta", 0.1994, 0.4948, 0.7919], ["O", 0.165, 0.8286, 0.9612], ["O", 0.9409, 0.8974, 0.9073], ["O", 0.0845, 0.5904, 0.858], ["O", 0.3673, 0.1836, 0.657], ["O", 0.3164, 0.6666, 0.6573], ["Tm", 0.3074, 0.6963, 0.8619], ["O", 0.8567, 0.4075, 0.7226], ["Ta", 0.6813, 0.0871, 0.9348], ["O", 0.0015, 0.5058, 0.6612], ["O", 0.6933, 0.8631, 0.9599], ["Ta", 0.4641, 0.3204, 0.9324], ["Ta", 0.3268, 0.8392, 0.6771], ["O", 0.3695, 0.1993, 0.841], ["Tm", 0.3421, 0.3803, 0.8606], ["O", 0.4668, 0.4751, 0.9592], ["Ta", 0.1546, 0.6774, 0.9339], ["Tm", 0.4871, 0.4899, 0.7884], ["Tm", 0.6021, 0.206, 0.811], ["Ta", 0.3569, 0.062, 0.8677], ["O", 0.2006, 0.6711, 0.7033], ["O", 0.6305, 0.966, 0.9019], ["O", 0.7832, 0.9204, 0.8568], ["Tm", 0.9629, 0.8856, 0.7416], ["O", 0.3514, 0.2266, 0.7109], ["O", 0.6804, 0.8172, 0.6578], ["O", 0.1214, 0.3866, 0.7116], ["O", 0.6339, 0.1932, 0.7634], ["O", 0.8162, 0.6633, 0.958], ["O", 0.31, 0.4294, 0.8167], ["Ta", 0.6377, 0.6592, 0.6839], ["Tm", 0.4663, 0.8549, 0.7987], ["O", 0.0255, 0.3506, 0.8085], ["O", 0.0124, 0.0727, 0.8212], ["Tm", 0.9014, 0.6032, 0.6966], ["O", 0.6212, 0.3434, 0.9617], ["O", 0.0019, 0.522, 0.9593], ["Tm", 0.2255, 0.1066, 0.7982], ["O", 0.0538, 0.824, 0.7057], ["O", 0.9849, 0.6203, 0.9107], ["O", 0.5455, 0.0963, 0.8572], ["O", 0.3146, 0.164, 0.9596], ["O", 0.1832, 0.3804, 0.6547], ["Ta", 0.7677, 0.5301, 0.831], ["O", 0.5861, 0.5328, 0.8339], ["Tm", 0.7985, 0.4639, 0.9315], ["O", 0.4884, 0.9595, 0.6569], ["O", 0.3295, 0.9531, 0.7083], ["O", 0.0452, 0.0729, 0.7136], ["Ta", 0.7441, 0.2131, 0.7302]]}, "definitions": "The barrier for holes is the channel's valence edge less the insulator's, and that for electrons is the insulator's conduction edge less the channel's. By our own rule, the glass's valence edge passes over one filled level for every 20 anions, which in oxides usually puts it 0.2 to 0.7 eV under the highest, and with nitrogen can put it further. Its conduction edge passes over up to as many empty levels that are spread over fewer than ten atoms.", "run_times": ["r²SCAN and HSE06 on the channel's crystal in our DFT code (4 atoms): 11 s on 16 vCPUs (Intel Xeon).", "melt, quench and vibrations of the glass with PET-MAD, 6 runs (99 atoms): 1,842 to 2,835 s each on 4 vCPUs (AMD EPYC).", "r²SCAN relaxation of the glass in our DFT code, 6 runs (99 atoms): 150 to 745 s each on 16 vCPUs (AMD EPYC, Intel Xeon).", "levels of the glass in our DFT code, once with HSE06 and twice with dielectric-dependent PBE0, 6 runs (99 atoms): 195 to 895 s each on 16 vCPUs (AMD EPYC, Intel Xeon).", "melt and quench of the insulator on the channel with PET-MAD, 10 runs (281 atoms): 916 to 1,679 s each on 16 vCPUs (AMD EPYC, Intel Xeon).", "r²SCAN relaxation of the stack in our DFT code, 10 runs (371 atoms): 413 to 1,656 s each on 16 vCPUs (Intel Xeon)."]}